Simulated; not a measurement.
{"material": "Pt₃Ga on SiGe(001)", "family": "metallic compounds on silicon and germanium", "design": {"semiconductor": "SiGe", "face": "(001)", "contact": "Pt3Ga"}, "name": "Pt₃Ga on SiGe(001)", "semiconductor": "SiGe", "semiconductor_face": "(001)", "contact": "Pt3Ga", "contact_structure": "relaxed from COD 1523390", "contact_space_group": "P4/mbm", "spin": "none, so any magnetic order is left out", "terminating_element": null, "segregated_element": null, "method": "Periodic cells of alternating semiconductor and contact, each with two interfaces and its own orientation of the contact, which takes the strain. The learned potential PET-MAD chose each cell's endings and arrangement. Our DFT code then relaxed all but the semiconductor's middle in r²SCAN (PAW, 480 eV). A barrier joins r²SCAN's Fermi level to the bulk's HSE06 band edges through the electrostatic potential in that middle, with spin–orbit coupling in the valence edge. It and the interface energy are means of the cell's two interfaces. The interface energy is against the bulk semiconductor and the strained contact, whose strain energy is the learned potential's, at the chemical potentials given, which are in the middle of any range that is left free, and against the pure element for any added atoms. That with no reservoir has each cell at the potentials that favour it least, of those that the two crystals allow. A relaxation has settled once its forces are under 0.12 eV/Å and the next step promises under 0.03 eV, or once they are under 0.35 eV/Å and two steps have gained under 0.03 eV.", "check_against_measurements": {"summary": "This method failed its comparison with measurements on such contacts. Against published barriers of 12 compound contacts on Si and Ge, half of them sputtered nitrides and most with one reading, it was 0.30 eV off (root mean square). The difference between two contacts was 0.36 eV off, which is worse than the 0.26 eV of predicting none, and had the right sign in only 7 of 18 pairs that differ by 0.2 eV or more. Three of the nitrides, including the worst miss, had an amorphous layer at the interface, which the calculation lacks, but it fails without them too. SiGe and interface energies are unchecked. So these values are this method's, and aren't known to be a real contact's.", "properties": {}}, "notes": ["every interface is clean and at 0 K; the search lets the outer 3 to 4 Å of each crystal mix, which for a reactive metal can take up most or all of the contact, as that may be only 11 Å thick", "the search is short and can miss the lowest arrangement, and the barriers have no image lowering or band bending", "the k-mesh is shifted to leave out the zone's centre, so states at a band's very edge aren't sampled; a negative barrier means that the Fermi level lies in the band, and its size is rough", "VASP supplied the band edges' small steps from the k-mesh to the true extrema, and the spin–orbit shift", "SiGe is an ordered crystal, which stands for the alloy with equal parts"], "caution": "Some of these results are doubtful; see the notes after them.", "electron_barrier_eV": 0.68, "hole_barrier_eV": 0.36, "hse06_band_gap_eV": 1.03, "interface_energy_J_per_m2": -0.54, "interface_energy_with_no_reservoir_J_per_m2": -0.16, "values_are": "means over the cells", "cells_without_a_result": 0, "barrier_standard_error_eV": 0.1, "barrier_standard_error_is": "from the 0.14 eV by which such a contact's cells usually scatter", "chemical_potentials_against_the_elements_eV": {"Si": 0.01, "Ge": 0.01, "Pt": -0.32, "Ga": -0.97}, "cells": [{"contact_face": "(110)", "contact_strains_percent": [0.8, -0.9], "area_angstrom2": 61.5, "formula": "Ga12Ge36Pt45Si40", "electron_barrier_eV": 0.7, "hole_barrier_eV": 0.34, "interface_energy_J_per_m2": -0.59, "k_mesh": [4, 4, 1], "largest_force_eV_per_angstrom": 0.093, "relaxation_settled": true, "thickest_mixed_layer_angstrom": 3.2, "contact_atoms": 57, "contact_atoms_over_3.6_angstrom_from_the_semiconductors": 27, "structure_from_the_learned_potential": {"lattice_angstrom": [[7.841, 0.0, 0.0], [0.0, 7.841, 0.0], [2.17, -1.234, 39.927]], "species": ["Ga", "Ga", "Ga", "Pt", "Ga", "Pt", "Pt", "Pt", "Si", "Pt", "Pt", "Si", "Si", "Pt", "Si", "Pt", "Pt", "Pt", "Pt", "Ge", "Pt", "Pt", "Ge", "Ge", "Ge", "Si", "Si", "Si", "Si", "Ge", "Ge", "Ge", "Ge", "Si", "Si", "Si", "Si", "Ge", "Ge", "Ge", "Ge", "Si", "Si", "Si", "Si", "Ge", "Ge", "Ge", "Ge", "Si", "Si", "Si", "Si", "Ge", "Ge", "Ge", "Ge", "Si", "Si", "Si", "Si", "Ge", "Ge", "Ge", "Ge", "Si", "Si", "Si", "Si", "Ge", "Ge", "Ge", "Ge", "Si", "Si", "Si", "Si", "Ge", "Ge", "Ge", "Ge", "Si", "Si", "Si", "Si", "Ge", "Ge", "Ge", "Ge", "Si", "Si", "Si", "Si", "Pt", "Pt", "Pt", "Pt", "Pt", "Pt", "Pt", "Pt", "Ga", "Ga", "Ga", "Ga", "Pt", "Pt", "Pt", "Pt", "Pt", "Pt", "Pt", "Pt", "Pt", "Pt", "Pt", "Pt", "Ga", "Ga", "Ga", "Ga", "Pt", "Pt", "Pt", "Pt", "Pt", "Pt", "Pt", "Pt", "Pt", "Pt", "Pt", "Pt"], "cartesian_positions_angstrom": [[1.758, 5.02, -15.691], [1.934, 1.433, -15.681], [5.663, 1.209, -15.597], [0.161, 3.155, -15.373], [6.156, 5.131, -15.291], [3.399, 7.106, -15.187], [7.564, 7.194, -15.149], [4.029, 3.968, -14.771], [1.589, 6.943, -13.673], [5.305, 0.213, -13.414], [0.009, 5.039, -13.301], [3.961, 5.726, -13.235], [0.254, 2.449, -13.172], [2.495, 1.439, -13.121], [4.65, 2.514, -13.067], [7.777, 0.184, -12.386], [6.383, 3.166, -11.623], [2.209, 6.104, -11.514], [5.678, 6.06, -11.52], [3.922, 7.903, -11.301], [1.322, 3.329, -11.185], [3.918, 2.355, -10.502], [7.845, 5.311, -10.458], [7.82, 1.381, -10.26], [3.917, 4.791, -10.19], [5.768, 2.003, -9.109], [2.063, 2.065, -9.09], [5.861, 5.845, -9.038], [1.972, 5.901, -9.009], [5.841, 7.856, -7.684], [1.98, 0.063, -7.674], [5.93, 3.886, -7.611], [1.94, 3.932, -7.579], [3.94, 3.924, -6.244], [3.915, -0.004, -6.25], [0.003, 3.923, -6.211], [-0.01, 0.008, -6.289], [3.921, 5.881, -4.852], [3.921, 1.96, -4.852], [0.0, 5.881, -4.852], [0.0, 1.96, -4.852], [5.881, 1.96, -3.465], [5.881, 5.881, -3.465], [1.96, 1.96, -3.465], [1.96, 5.881, -3.465], [5.881, 3.921, -2.079], [5.881, 0.0, -2.079], [1.96, 3.921, -2.079], [1.96, 0.0, -2.079], [0.0, 0.0, -0.693], [0.0, 3.921, -0.693], [3.921, 0.0, -0.693], [3.921, 3.921, -0.693], [0.0, 1.96, 0.693], [0.0, 5.881, 0.693], [3.921, 1.96, 0.693], [3.921, 5.881, 0.693], [1.96, 5.881, 2.079], [1.96, 1.96, 2.079], [5.881, 5.881, 2.079], [5.881, 1.96, 2.079], [1.96, 0.0, 3.465], [1.96, 3.921, 3.465], [5.881, 0.0, 3.465], [5.881, 3.921, 3.465], [3.921, 3.921, 4.852], [3.921, 0.0, 4.852], [7.841, 3.921, 4.852], [7.841, 0.0, 4.852], [3.921, 5.88, 6.231], [3.92, 1.959, 6.24], [7.842, 5.88, 6.25], [7.841, 1.959, 6.251], [5.865, 5.877, 7.63], [1.976, 5.877, 7.631], [1.968, 1.956, 7.639], [5.87, 1.957, 7.639], [5.854, 3.921, 9.029], [5.855, 7.831, 9.028], [1.986, 7.831, 9.03], [1.985, 3.919, 9.03], [7.839, 7.811, 10.374], [-0.002, 3.932, 10.374], [3.92, 0.0, 10.487], [3.919, 3.908, 10.488], [7.839, 1.949, 11.671], [7.833, 5.87, 11.779], [3.912, 5.874, 11.849], [3.938, 1.953, 11.848], [5.9, 5.874, 13.286], [1.914, 5.875, 13.288], [6.152, 1.955, 13.388], [1.655, 1.954, 13.406], [3.9, 1.952, 14.298], [3.906, 5.878, 14.659], [5.869, 0.002, 14.694], [5.867, 3.906, 14.697], [1.94, 7.84, 14.703], [1.942, 3.909, 14.699], [7.825, 5.873, 14.751], [7.823, 1.955, 15.219], [3.899, 7.694, 16.719], [3.912, 4.057, 16.706], [7.829, 4.047, 16.725], [7.827, 7.701, 16.718], [5.353, 1.946, 16.731], [2.453, 1.966, 16.734], [5.827, 5.885, 16.747], [1.982, 5.863, 16.749], [7.823, 1.948, 18.185], [7.822, 5.879, 18.655], [5.872, 3.86, 18.666], [1.947, 0.039, 18.66], [1.932, 3.866, 18.703], [5.868, 0.041, 18.697], [3.904, 5.859, 18.725], [3.902, 1.959, 19.157], [7.838, 4.034, 20.585], [7.83, 7.698, 20.618], [3.941, 4.037, 20.635], [3.909, 7.695, 20.598], [5.904, 5.855, 20.654], [1.909, 5.919, 20.653], [1.475, 1.915, 20.616], [6.333, 1.964, 20.631], [3.912, 1.904, 22.125], [3.87, 5.906, 22.604], [1.961, 3.89, 22.51], [5.923, 0.018, 22.592], [5.842, 3.877, 22.596], [1.921, -0.003, 22.649], [7.789, 5.782, 22.73], [7.811, 2.001, 22.97]]}, "structure_relaxed_in_r2scan": {"lattice_angstrom": [[7.841, 0.0, 0.0], [0.0, 7.841, 0.0], [2.228, -1.262, 39.978]], "species": ["Ga", "Ga", "Ga", "Pt", "Ga", "Pt", "Pt", "Pt", "Si", "Pt", "Pt", "Si", "Si", "Pt", "Si", "Pt", "Pt", "Pt", "Pt", "Ge", "Pt", "Pt", "Ge", "Ge", "Ge", "Si", "Si", "Si", "Si", "Ge", "Ge", "Ge", "Ge", "Si", "Si", "Si", "Si", "Ge", "Ge", "Ge", "Ge", "Si", "Si", "Si", "Si", "Ge", "Ge", "Ge", "Ge", "Si", "Si", "Si", "Si", "Ge", "Ge", "Ge", "Ge", "Si", "Si", "Si", "Si", "Ge", "Ge", "Ge", "Ge", "Si", "Si", "Si", "Si", "Ge", "Ge", "Ge", "Ge", "Si", "Si", "Si", "Si", "Ge", "Ge", "Ge", "Ge", "Si", "Si", "Si", "Si", "Ge", "Ge", "Ge", "Ge", "Si", "Si", "Si", "Si", "Pt", "Pt", "Pt", "Pt", "Pt", "Pt", "Pt", "Pt", "Ga", "Ga", "Ga", "Ga", "Pt", "Pt", "Pt", "Pt", "Pt", "Pt", "Pt", "Pt", "Pt", "Pt", "Pt", "Pt", "Ga", "Ga", "Ga", "Ga", "Pt", "Pt", "Pt", "Pt", "Pt", "Pt", "Pt", "Pt", "Pt", "Pt", "Pt", "Pt"], "cartesian_positions_angstrom": [[1.714, 5.009, -15.766], [1.868, 1.448, -15.734], [5.562, 1.201, -15.658], [0.1, 3.181, -15.412], [6.171, 5.178, -15.369], [3.385, 7.101, -15.17], [7.5, 7.266, -15.189], [4.044, 4.078, -14.771], [1.537, 6.95, -13.719], [5.268, 0.246, -13.424], [0.005, 5.07, -13.368], [3.959, 5.774, -13.211], [0.274, 2.464, -13.233], [2.469, 1.415, -13.176], [4.585, 2.559, -13.103], [7.734, 0.197, -12.426], [6.389, 3.173, -11.706], [2.178, 6.11, -11.535], [5.692, 6.08, -11.51], [3.899, 7.919, -11.326], [1.364, 3.313, -11.289], [3.92, 2.383, -10.506], [7.831, 5.206, -10.488], [7.803, 1.382, -10.285], [3.89, 4.832, -10.132], [5.756, 1.995, -9.117], [2.043, 2.038, -9.123], [5.871, 5.854, -9.037], [1.93, 5.894, -9.014], [5.835, 7.872, -7.68], [1.989, 0.063, -7.675], [5.927, 3.874, -7.624], [1.924, 3.899, -7.601], [3.926, 3.923, -6.252], [3.914, -0.01, -6.239], [-0.002, 3.92, -6.208], [-0.008, 0.009, -6.291], [3.921, 5.881, -4.852], [3.921, 1.96, -4.852], [0.0, 5.881, -4.852], [0.0, 1.96, -4.852], [5.881, 1.96, -3.465], [5.881, 5.881, -3.465], [1.96, 1.96, -3.465], [1.96, 5.881, -3.465], [5.881, 3.921, -2.079], [5.881, 0.0, -2.079], [1.96, 3.921, -2.079], [1.96, 0.0, -2.079], [0.0, 0.0, -0.693], [0.0, 3.921, -0.693], [3.921, 0.0, -0.693], [3.921, 3.921, -0.693], [0.0, 1.96, 0.693], [0.0, 5.881, 0.693], [3.921, 1.96, 0.693], [3.921, 5.881, 0.693], [1.96, 5.881, 2.079], [1.96, 1.96, 2.079], [5.881, 5.881, 2.079], [5.881, 1.96, 2.079], [1.96, 0.0, 3.465], [1.96, 3.921, 3.465], [5.881, 0.0, 3.465], [5.881, 3.921, 3.465], [3.921, 3.921, 4.852], [3.921, 0.0, 4.852], [7.841, 3.921, 4.852], [7.841, 0.0, 4.852], [3.92, 5.881, 6.24], [3.92, 1.96, 6.257], [7.841, 5.881, 6.256], [7.84, 1.96, 6.242], [5.869, 5.881, 7.639], [1.971, 5.881, 7.64], [1.949, 1.961, 7.643], [5.891, 1.961, 7.644], [5.879, 3.923, 9.037], [5.878, 7.839, 9.036], [1.96, 7.84, 9.036], [1.96, 3.922, 9.037], [7.84, 7.803, 10.429], [-0.001, 3.957, 10.431], [3.92, 0.03, 10.435], [3.919, 3.894, 10.435], [7.837, 1.958, 11.695], [7.834, 5.88, 11.876], [3.915, 5.882, 11.725], [3.918, 1.962, 11.854], [5.718, 5.882, 13.308], [2.114, 5.881, 13.31], [6.128, 1.958, 13.374], [1.711, 1.96, 13.371], [3.919, 1.959, 14.34], [3.916, 5.885, 15.011], [5.87, -0.002, 14.7], [5.87, 3.923, 14.696], [1.963, 7.841, 14.7], [1.964, 3.92, 14.698], [7.837, 5.882, 14.465], [7.84, 1.959, 15.167], [3.919, 7.767, 16.721], [3.913, 3.995, 16.705], [7.838, 3.968, 16.69], [7.838, 7.789, 16.694], [5.422, 1.964, 16.737], [2.409, 1.963, 16.74], [6.159, 5.878, 16.742], [1.673, 5.872, 16.741], [7.832, 1.963, 18.244], [7.833, 5.878, 18.924], [5.872, 3.886, 18.693], [1.956, 0.024, 18.668], [1.96, 3.891, 18.717], [5.876, 0.024, 18.69], [3.916, 5.868, 18.451], [3.918, 1.956, 19.126], [7.826, 3.993, 20.622], [7.846, 7.694, 20.7], [3.93, 4.015, 20.611], [3.925, 7.724, 20.582], [5.707, 5.865, 20.658], [2.121, 5.927, 20.646], [1.487, 1.901, 20.623], [6.307, 1.944, 20.647], [3.914, 1.919, 22.148], [3.863, 5.879, 22.741], [1.947, 3.89, 22.47], [5.906, -0.004, 22.588], [5.863, 3.881, 22.608], [1.91, -0.009, 22.65], [7.796, 5.77, 22.66], [7.798, 1.998, 22.993]]}}, {"contact_face": "(001)", "contact_strains_percent": [0.8, 0.8], "area_angstrom2": 61.5, "formula": "Ga16Ge32Pt57Si37", "electron_barrier_eV": 0.66, "hole_barrier_eV": 0.37, "interface_energy_J_per_m2": -0.5, "depth_of_the_deepest_atom_whose_bonding_differs_from_the_bulks_angstrom": 4.2, "k_mesh": [4, 4, 1], "largest_force_eV_per_angstrom": 0.04, "relaxation_settled": true, "thickest_mixed_layer_angstrom": 3.8, "contact_atoms": 73, "contact_atoms_over_3.6_angstrom_from_the_semiconductors": 41, "structure_from_the_learned_potential": {"lattice_angstrom": [[7.841, 0.0, 0.0], [0.0, 7.841, 0.0], [1.041, -0.211, 41.106]], "species": ["Ga", "Ga", "Ga", "Ga", "Pt", "Pt", "Pt", "Pt", "Si", "Si", "Pt", "Pt", "Si", "Si", "Pt", "Si", "Pt", "Pt", "Pt", "Ge", "Pt", "Pt", "Ge", "Ge", "Ge", "Si", "Si", "Si", "Si", "Ge", "Ge", "Ge", "Ge", "Si", "Si", "Si", "Si", "Ge", "Ge", "Ge", "Ge", "Si", "Si", "Si", "Si", "Ge", "Ge", "Ge", "Ge", "Si", "Si", "Si", "Si", "Ge", "Ge", "Ge", "Ge", "Si", "Si", "Si", "Si", "Ge", "Ge", "Ge", "Ge", "Si", "Si", "Si", "Si", "Ge", "Ge", "Ge", "Ge", "Si", "Si", "Si", "Si", "Pt", "Ge", "Ge", "Ge", "Ge", "Pt", "Pt", "Pt", "Si", "Pt", "Si", "Si", "Pt", "Pt", "Pt", "Pt", "Si", "Pt", "Pt", "Pt", "Pt", "Ga", "Ga", "Ga", "Ga", "Pt", "Pt", "Pt", "Pt", "Pt", "Pt", "Pt", "Pt", "Ga", "Ga", "Ga", "Ga", "Pt", "Pt", "Pt", "Pt", "Pt", "Pt", "Pt", "Pt", "Pt", "Pt", "Pt", "Pt", "Pt", "Pt", "Pt", "Pt", "Ga", "Ga", "Ga", "Ga", "Pt", "Pt", "Pt", "Pt", "Pt", "Pt", "Pt", "Pt"], "cartesian_positions_angstrom": [[4.15, 6.876, -15.589], [4.149, 3.282, -15.58], [0.251, 7.017, -15.464], [0.404, 3.075, -15.509], [2.113, 5.014, -15.286], [6.08, 1.426, -15.16], [6.442, 4.929, -15.068], [2.192, 1.173, -15.042], [4.373, 1.005, -13.624], [6.365, 3.141, -13.41], [3.064, 6.828, -13.323], [4.395, 4.385, -13.272], [1.089, 0.622, -13.014], [1.967, 4.537, -13.007], [0.117, 6.235, -12.931], [5.576, 6.363, -12.566], [6.611, 0.866, -12.461], [2.783, 2.29, -12.418], [0.197, 3.566, -11.809], [4.476, 0.517, -10.907], [1.883, 0.071, -10.749], [4.084, 5.798, -10.615], [0.122, 5.616, -10.392], [3.757, 3.295, -10.347], [7.72, 1.736, -10.263], [2.174, 5.897, -9.117], [5.871, 5.84, -9.128], [1.996, 1.999, -9.065], [5.676, 1.94, -9.04], [2.032, 0.006, -7.632], [5.872, 3.926, -7.631], [5.867, 7.793, -7.654], [1.908, 3.969, -7.617], [3.898, 3.923, -6.254], [3.951, -0.011, -6.225], [-0.031, 3.926, -6.232], [0.017, 0.007, -6.285], [3.921, 5.881, -4.852], [3.921, 1.96, -4.852], [0.0, 5.881, -4.852], [0.0, 1.96, -4.852], [5.881, 1.96, -3.465], [5.881, 5.881, -3.465], [1.96, 1.96, -3.465], [1.96, 5.881, -3.465], [5.881, 3.921, -2.079], [5.881, 0.0, -2.079], [1.96, 3.921, -2.079], [1.96, 0.0, -2.079], [0.0, 0.0, -0.693], [0.0, 3.921, -0.693], [3.921, 0.0, -0.693], [3.921, 3.921, -0.693], [0.0, 1.96, 0.693], [0.0, 5.881, 0.693], [3.921, 1.96, 0.693], [3.921, 5.881, 0.693], [1.96, 5.881, 2.079], [1.96, 1.96, 2.079], [5.881, 5.881, 2.079], [5.881, 1.96, 2.079], [1.96, 0.0, 3.465], [1.96, 3.921, 3.465], [5.881, 0.0, 3.465], [5.881, 3.921, 3.465], [3.921, 3.921, 4.852], [3.921, 0.0, 4.852], [7.841, 3.921, 4.852], [7.841, 0.0, 4.852], [3.98, 5.839, 6.315], [3.906, 1.974, 6.268], [7.907, 5.895, 6.125], [7.761, 1.957, 6.221], [1.868, 1.782, 7.552], [6.028, 5.95, 7.569], [5.866, 2.048, 7.696], [2.873, 5.621, 8.49], [0.522, 5.423, 8.44], [1.444, -0.076, 8.995], [5.585, 0.023, 8.93], [6.176, 3.984, 9.128], [1.766, 3.32, 9.391], [7.436, 0.735, 10.347], [3.962, 4.311, 10.22], [3.559, 7.232, 10.23], [7.576, 6.617, 11.704], [8.02, 4.468, 11.003], [3.949, 1.467, 11.463], [2.282, 5.581, 11.75], [5.91, 2.773, 11.771], [5.487, 7.549, 12.141], [2.19, 2.877, 11.954], [1.6, 0.117, 12.136], [5.018, 5.125, 12.232], [7.028, 4.988, 13.598], [7.268, 1.036, 13.786], [3.234, 4.833, 13.815], [3.455, 1.088, 13.87], [1.127, 2.919, 14.159], [1.326, 6.826, 14.287], [5.292, 2.849, 14.211], [5.093, 6.865, 14.405], [7.169, 2.917, 15.989], [3.212, 6.833, 16.018], [1.261, 4.852, 15.87], [5.23, 0.966, 16.04], [5.216, 4.847, 15.914], [1.305, 0.983, 15.937], [7.179, 6.834, 15.881], [3.24, 2.926, 15.975], [5.176, 2.934, 17.836], [1.237, 6.852, 17.816], [5.231, 6.813, 17.826], [1.311, 2.932, 17.816], [7.165, 4.886, 17.954], [3.226, 0.954, 17.997], [3.256, 4.867, 17.97], [7.198, 0.922, 17.98], [6.708, 6.831, 19.897], [2.785, 2.912, 19.904], [1.291, 5.35, 19.858], [5.23, 1.422, 19.889], [5.215, 4.396, 19.916], [1.302, 0.477, 19.92], [7.662, 2.906, 19.891], [3.734, 6.833, 19.894], [7.197, 4.91, 21.793], [3.266, 0.955, 21.829], [3.211, 4.892, 21.784], [7.196, 0.906, 21.861], [5.225, 6.91, 21.97], [1.294, 2.891, 21.972], [5.244, 2.871, 21.955], [1.27, 6.827, 21.974], [7.171, 2.943, 23.774], [3.24, 6.856, 23.826], [1.281, 4.886, 23.778], [5.213, 0.949, 23.906], [5.213, 4.897, 23.703], [1.29, 0.937, 23.925], [7.161, 6.83, 24.004], [3.277, 2.902, 23.781]]}, "structure_relaxed_in_r2scan": {"lattice_angstrom": [[7.841, 0.0, 0.0], [0.0, 7.841, 0.0], [1.039, -0.246, 41.085]], "species": ["Ga", "Ga", "Ga", "Ga", "Pt", "Pt", "Pt", "Pt", "Si", "Si", "Pt", "Pt", "Si", "Si", "Pt", "Si", "Pt", "Pt", "Pt", "Ge", "Pt", "Pt", "Ge", "Ge", "Ge", "Si", "Si", "Si", "Si", "Ge", "Ge", "Ge", "Ge", "Si", "Si", "Si", "Si", "Ge", "Ge", "Ge", "Ge", "Si", "Si", "Si", "Si", "Ge", "Ge", "Ge", "Ge", "Si", "Si", "Si", "Si", "Ge", "Ge", "Ge", "Ge", "Si", "Si", "Si", "Si", "Ge", "Ge", "Ge", "Ge", "Si", "Si", "Si", "Si", "Ge", "Ge", "Ge", "Ge", "Si", "Si", "Si", "Si", "Pt", "Ge", "Ge", "Ge", "Ge", "Pt", "Pt", "Pt", "Si", "Pt", "Si", "Si", "Pt", "Pt", "Pt", "Pt", "Si", "Pt", "Pt", "Pt", "Pt", "Ga", "Ga", "Ga", "Ga", "Pt", "Pt", "Pt", "Pt", "Pt", "Pt", "Pt", "Pt", "Ga", "Ga", "Ga", "Ga", "Pt", "Pt", "Pt", "Pt", "Pt", "Pt", "Pt", "Pt", "Pt", "Pt", "Pt", "Pt", "Pt", "Pt", "Pt", "Pt", "Ga", "Ga", "Ga", "Ga", "Pt", "Pt", "Pt", "Pt", "Pt", "Pt", "Pt", "Pt"], "cartesian_positions_angstrom": [[4.172, 6.894, -15.581], [4.179, 3.315, -15.492], [0.221, 7.049, -15.461], [0.357, 3.131, -15.511], [2.028, 5.12, -15.283], [6.042, 1.426, -15.169], [6.298, 5.026, -15.101], [2.262, 1.045, -14.997], [4.417, 0.908, -13.596], [6.44, 3.144, -13.503], [3.072, 6.746, -13.284], [4.486, 4.335, -13.114], [1.144, 0.527, -12.951], [1.993, 4.426, -13.097], [0.127, 6.172, -12.956], [5.588, 6.389, -12.582], [6.664, 0.903, -12.483], [2.842, 2.223, -12.41], [0.223, 3.528, -11.852], [4.553, 0.557, -10.919], [1.948, 0.141, -10.656], [4.128, 5.864, -10.607], [0.132, 5.544, -10.423], [3.75, 3.387, -10.421], [7.685, 1.735, -10.266], [2.189, 5.862, -9.165], [5.916, 5.85, -9.13], [2.005, 2.055, -9.078], [5.668, 1.929, -9.021], [2.05, 0.003, -7.665], [5.84, 3.939, -7.641], [5.885, 7.781, -7.64], [1.879, 3.997, -7.609], [3.88, 3.923, -6.249], [3.961, -0.019, -6.228], [-0.06, 3.924, -6.227], [0.035, 0.011, -6.289], [3.921, 5.881, -4.852], [3.921, 1.96, -4.852], [0.0, 5.881, -4.852], [0.0, 1.96, -4.852], [5.881, 1.96, -3.465], [5.881, 5.881, -3.465], [1.96, 1.96, -3.465], [1.96, 5.881, -3.465], [5.881, 3.921, -2.079], [5.881, 0.0, -2.079], [1.96, 3.921, -2.079], [1.96, 0.0, -2.079], [0.0, 0.0, -0.693], [0.0, 3.921, -0.693], [3.921, 0.0, -0.693], [3.921, 3.921, -0.693], [0.0, 1.96, 0.693], [0.0, 5.881, 0.693], [3.921, 1.96, 0.693], [3.921, 5.881, 0.693], [1.96, 5.881, 2.079], [1.96, 1.96, 2.079], [5.881, 5.881, 2.079], [5.881, 1.96, 2.079], [1.96, 0.0, 3.465], [1.96, 3.921, 3.465], [5.881, 0.0, 3.465], [5.881, 3.921, 3.465], [3.921, 3.921, 4.852], [3.921, 0.0, 4.852], [7.841, 3.921, 4.852], [7.841, 0.0, 4.852], [3.979, 5.826, 6.332], [3.903, 1.984, 6.252], [7.872, 5.899, 6.134], [7.753, 1.968, 6.224], [1.874, 1.778, 7.54], [6.014, 6.004, 7.621], [5.847, 2.085, 7.689], [2.905, 5.579, 8.528], [0.547, 5.437, 8.426], [1.435, -0.077, 8.956], [5.58, 0.09, 8.964], [6.162, 4.033, 9.134], [1.768, 3.316, 9.366], [7.466, 0.709, 10.372], [3.967, 4.232, 10.282], [3.532, 7.247, 10.219], [7.574, 6.61, 11.744], [8.012, 4.475, 10.962], [3.96, 1.504, 11.458], [2.282, 5.56, 11.76], [5.951, 2.714, 11.772], [5.472, 7.532, 12.126], [2.085, 2.81, 11.886], [1.634, 0.06, 12.138], [5.014, 5.129, 12.248], [7.027, 4.986, 13.572], [7.315, 1.031, 13.769], [3.223, 4.814, 13.793], [3.435, 1.135, 13.862], [1.208, 2.876, 14.204], [1.311, 6.815, 14.306], [5.304, 2.82, 14.196], [5.074, 6.887, 14.408], [7.163, 2.906, 15.977], [3.192, 6.816, 16.03], [1.261, 4.823, 15.868], [5.234, 0.954, 16.033], [5.229, 4.837, 15.873], [1.308, 0.975, 15.964], [7.182, 6.83, 15.91], [3.266, 2.926, 16.014], [5.188, 2.952, 17.838], [1.217, 6.823, 17.825], [5.221, 6.782, 17.82], [1.301, 2.93, 17.81], [7.166, 4.854, 17.958], [3.235, 0.928, 17.996], [3.277, 4.882, 17.982], [7.192, 0.929, 17.984], [6.696, 6.829, 19.882], [2.782, 2.904, 19.868], [1.302, 5.357, 19.881], [5.234, 1.427, 19.861], [5.225, 4.377, 19.939], [1.311, 0.455, 19.903], [7.692, 2.903, 19.897], [3.757, 6.829, 19.931], [7.183, 4.908, 21.776], [3.253, 0.998, 21.828], [3.231, 4.823, 21.796], [7.211, 0.906, 21.835], [5.249, 6.889, 21.978], [1.323, 2.853, 21.975], [5.21, 2.844, 21.961], [1.268, 6.833, 21.971], [7.164, 2.923, 23.738], [3.232, 6.837, 23.758], [1.26, 4.849, 23.737], [5.211, 0.925, 23.865], [5.216, 4.876, 23.73], [1.303, 0.932, 23.952], [7.183, 6.827, 23.936], [3.301, 2.872, 23.901]]}}], "notes_on_the_results": {"notes": ["in all of its cells the two crystals have mixed, so the interface isn't abrupt: the barrier there is that of the mixed layer found, and not of the contact's own crystal and face, and the interface energy includes the heat of that reaction, as far as this thin cell and short search let it go", "the search could add or remove atoms at the chemical potentials given, as if from a reservoir, and the interface energy includes what that gained; had the two crystals been their only source, with pure elements left over, the same cells would give −0.16 J/m², or less if those elements reacted in turn"]}, "run_times": ["structure search with the learned potential PET-MAD, 2 runs (133 to 142 atoms): 792 to 1,166 s each on 16 vCPUs (AMD EPYC).", "r²SCAN relaxation in our DFT code, 2 runs (133 to 142 atoms): 250 to 293 s each on 16 vCPUs (AMD EPYC).", "r²SCAN single point in our DFT code (133 atoms): 718 s on 16 vCPUs (AMD EPYC).", "r²SCAN single point in our DFT code (142 atoms): 726 s on 16 vCPUs (Intel Xeon)."]}